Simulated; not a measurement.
{"formula": "Fe2VSn", "space_group": "Fm-3m", "property": "relaxed structure and ground state", "method": {"name": "r²SCAN", "program": "dft", "spin_orbit_shift_from": {"band gap": "r²SCAN+SOC", "formation energy": "r²SCAN+SOC"}, "in_general": "The crystal is relaxed with density functional theory in a plane-wave PAW code, using r²SCAN, a meta-GGA functional, with spin. DFT starts from a learned potential's guess (PET-MAD or PET-OMat) where that lies near the starting structure, and from the starting structure too where the guess goes far. A few collinear magnetic orders are tried wherever a moment survives, and the relaxation keeps the starting symmetry unless such an order lowers it. All this is at 0 K, for perfectly ordered crystals, without zero-point energy, spin–orbit coupling, a Hubbard U or long-range dispersion forces.", "caveats": ["Grey tin, the reference for Sn, really lies about 0.02 eV per atom below white tin, the metal (Mehl et al., arXiv:2010.07168), and r²SCAN makes that 0.13. So a metal's formation energy can be about 0.1 eV too high for each Sn atom, as our fit to measured intermetallics also finds, with a wide scatter. That changes its energy above competing phases only as far as elemental Sn is one of those competing phases.", "In our tests r²SCAN made most magnetic metals' net moments too large, a few by over half. A weak moment can be several times too large, and even a large one may not be real.", "r²SCAN puts the magnetic metals Cr, Fe and Co too low in energy beside many of their compounds, so one that has been made can seem unstable, most of all where that element is among its competing phases. In our tests, the formation energies of CoSb, Co₂P, Zr₂Co, HfCo₂, FeGe, FeSi and Cr₃Si lay about 0.1 to 0.2 eV per atom above measured ones, but those of Pt's alloys with Cr or Fe (CrPt₃, FePt, FePt₃ and Fe₃Pt) lay about as far below."]}, "notes": ["r²SCAN puts the magnetic metals Cr, Fe and Co too low in energy beside many of their compounds, so one that has been made can seem unstable, most of all where that element is among its competing phases. In our tests, the formation energies of CoSb, Co₂P, Zr₂Co, HfCo₂, FeGe, FeSi and Cr₃Si lay about 0.1 to 0.2 eV per atom above measured ones, but those of Pt's alloys with Cr or Fe (CrPt₃, FePt, FePt₃ and Fe₃Pt) lay about as far below. Grey tin, the reference for Sn, really lies about 0.02 eV per atom below white tin, the metal (Mehl et al., arXiv:2010.07168), and r²SCAN makes that 0.13. So a metal's formation energy can be about 0.1 eV too high for each Sn atom, as our fit to measured intermetallics also finds, with a wide scatter. That changes its energy above competing phases only as far as elemental Sn is one of those competing phases.", "In our tests r²SCAN made most magnetic metals' net moments too large, a few by over half. A weak moment can be several times too large, and even a large one may not be real."], "structure": {"cell": {"a": 6.038}, "sites": [["Fe", "8c", 0.25, 0.25, 0.25], ["V", "4a", 0, 0, 0], ["Sn", "4b", 0.5, 0.5, 0.5]], "relaxed_in": "r²SCAN", "starting_structure": "a measured one from the Crystallography Open Database", "before_relaxation": {"space_group": "Fm-3m", "cell": {"a": 5.959}, "sites": [["Fe", "8c", 0.25, 0.25, 0.25], ["V", "4a", 0, 0, 0], ["Sn", "4b", 0.5, 0.5, 0.5]]}}, "values": {"volume_Å3_per_atom": 13.76, "density_g_per_cm3": 8.49, "formation_energy_eV_per_atom": 0.044, "cohesive_energy_eV_per_atom": 4.27, "band_gap_eV": 0.0, "formation_energy_with_spin_orbit_eV_per_atom": 0.044, "band_gap_with_spin_orbit_eV": 0.0, "magnetic_order": "antiferromagnetic", "net_spin_moment_μB_per_formula_unit": 0.0, "largest_atomic_spin_moment_μB": 2.21}, "measured": ["Measured at an unlisted temperature: a = 5.959 Å (Buschow et al., Journal of Magnetism and Magnetic Materials 38, 1, 1983; COD 1523356). The relaxed volume is 4.0% larger."], "notes_on_the_results": {"notes": ["Relaxed Fe₂VSn: space group Fm-3m, 4 atoms in the primitive cell, 13.76 Å³ per atom, 8.49 g/cm³", "Neighbours: Fe has 4 Sn at 2.61 Å, 4 V at 2.61 Å and 6 Fe at 3.02 Å. V has 8 Fe at 2.61 Å and 6 Sn at 3.02 Å. Sn has 8 Fe at 2.61 Å and 6 V at 3.02 Å.", "Formation energy: 0.044 eV per atom, from ferromagnetic bcc Fe (space group Im-3m), bcc V (space group Im-3m) and grey Sn (space group Fd-3m).", "Magnetism: antiferromagnetic, with no net moment. Spins are opposed in 1/3 of the Fe–Fe pairs at 3.02 Å and in 2/3 at 4.27 Å. The spins form alternating (100) layers, 3.0 Å apart. The moments within atomic spheres, whose radii are about 0.4 of each atom's shortest bond and so grow with it, are Fe ±2.21 μB.", "This is the lowest state found from nine collinear starts. On the structure relaxed from parallel spins, rougher runs with fewer k-points give the states these energies in meV per Fe, by the share of pairs that are opposed: this order (1/3 of Fe–Fe at 3.04 Å), −84; half of Fe–Fe at 3.04 Å, −70; Fe opposed to V (all of Fe–V at 2.64 Å and none of Fe–Fe at 3.04 Å) (1.3 μB on V), 0. With each relaxed and with the full k-points, this state lies 95 meV per Fe below the state that parallel spins led to. Some spins of a parallel start turned over by themselves, so there is no relaxed parallel state to compare with. The list leaves out further states, from +75 up.", "This order strains the crystal by up to 1.8%, which is averaged out in the structure above.", "Band gap (r²SCAN): none, so it is a metal. The density of states at the Fermi level, averaged over about 0.1 eV, is 0.48 per eV per atom.", "In r²SCAN it is a metal with spin–orbit coupling and without it. The coupling hardly changes the density of states at the Fermi level.", "Spin moments in μB with the coupling (and without it, on the same k-mesh), started from the ground state's own along c: Fe 2.21 (2.21). Orbital moments aren't counted.", "In r²SCAN the coupling hardly changes the formation energy."]}, "run_times": {"this_calculation": ["r²SCAN single point, 2 runs (spin-polarised): 8 s (4 atoms, 6×6×6 k-mesh) and 10 s (8 atoms, 256 k-points, light settings) on 4 vCPUs.", "r²SCAN relaxation (4 atoms, 9×9×9 k-mesh, spin-polarised, 5 steps): 6 s on 4 vCPUs (AMD EPYC).", "r²SCAN relaxation, 3 runs (spin-polarised): from 8 s (4 atoms, 16×16×16 k-mesh, 5 steps) to 10 s (8 atoms, 360 k-points, 5 steps) on 16 vCPUs, summing to 27 s.", "r²SCAN single point, 10 runs: from 4 s (4 atoms, 8×8×8 k-mesh, spin-polarised, light settings) to 29 s (8 atoms, 768 k-points, spin-polarised) on 4 vCPUs, summing to 1.7 min.", "r²SCAN single point with band energies (8 atoms, 768 k-points, bands at 193 k-points, spin-polarised): 12 s on 16 vCPUs (AMD EPYC).", "r²SCAN single point with density of states (8 atoms, 245 k-points, 1,960-point k-mesh for the density of states, spin-polarised): 9 s on 16 vCPUs (Intel Xeon).", "r²SCAN+SOC single point with density of states (8 atoms, 245 k-points, 1,960-point k-mesh for the density of states): 57 s on 16 vCPUs (AMD EPYC).", "Together these used 36 vCPU-minutes."]}}